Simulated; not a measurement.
{"formula": "SrSe", "space_group": "Fm-3m", "property": "orbital make-up of the electronic states", "method": {"name": "r²SCAN+rVV10, with Löwdin's projections of the states", "program": "our DFT code", "known_error": "In our tests on 61 crystals, our DFT code and VASP agreed within 0.05 eV on a centre and 1 point on a share nine times in ten, but another choice of orbitals often changes a share by 10 to 60% of itself, and typically moves a centre by 0.1 eV, or by 0.3 for an early metal's d and 0.7 for a metal's p."}, "notes": ["Our DFT code projects the states on free atoms' orbitals, made orthogonal by Löwdin's method, and our own script averages over energy, so counts and shares are approximate.", "A shell's centre is the mean energy of the middle 80% of its filled states, over all its element's atoms, and its marks are the means around their 10% and 90% points. Its count includes its share of the bonds, so a formally empty shell has one too.", "Energies are from the valence-band top, and states are counted down to −17 eV. A shell may have gaps between its marks, so its centre is a mean and needn't be a level. Weight in a distant band can pull a mark far out, and the centre too.", "The shares of the highest filled and the lowest empty state are means over any states that are degenerate with them. Those within 0.3 eV can differ, since a flatter band nearby can outweigh that state.", "The rest of the states lies in shells that aren't named, such as most elements' outer s, or in no orbital, as between the atoms. Most metals' empty p shells aren't projected on, so their neighbours' counts and shares take in part of that weight.", "The empty d shell of Sr is projected on for the shares, and not for the counts.", "The d shell of Sr is wide enough to take in part of the neighbours' states, so its weight in the filled states can be too high.", "These states are calculated without spin–orbit coupling, which would split Se 4p.", "The remaining notes are on the crystal's structure and ground state.", "The gap in r²SCAN+rVV10 is typically 20 to 30% too narrow, by our tests."], "structure": {"cell": {"a": 6.242}, "sites": [["Sr", "4a", 0, 0, 0], ["Se", "4b", 0.5, 0.5, 0.5]], "relaxed_in": "r²SCAN+rVV10", "starting_structure": "a measured one from the Crystallography Open Database"}, "values": {"filled_shells": {"Se 4p": {"electrons_per_atom": 5.5, "centre_eV": -1.19, "lower_mark_eV": -2.1, "upper_mark_eV": -0.6}}, "shares_within_0.3_eV_of_the_valence_band_top_percent": {"Se 4p": 93, "Sr 4d": 6, "the rest": 1}, "shares_within_0.3_eV_of_the_conduction_band_bottom_percent": {"Sr 4d": 95, "Se 4p": 2, "the rest": 2}, "shares_of_the_highest_filled_state_percent": {"Se 4p": 99, "the rest": 1}, "shares_of_the_lowest_empty_state_percent": {"Sr 4d": 98, "the rest": 2}}, "ground_state": {"method": "r²SCAN+rVV10", "program": "our DFT code", "energy_above_hull_meV_per_atom": 0, "magnetic_order": "none"}, "run_times": {"this_property": ["Our DFT code, r²SCAN+rVV10 single point with density of states, 2 runs (2 atoms, 7×7×7 k-mesh, 15×15×15 k-mesh for the density of states): 3 s each on 4 vCPUs (AMD EPYC).", "Of these, the runs added for the analysis of the shells used 12 vCPU-seconds.", "Of these, the runs added for the analysis of the band edges used 12 vCPU-seconds."]}}